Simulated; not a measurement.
{"formula": "Y2GaSi", "space_group": "Amm2", "property": "Bader charges", "method": {"name": "r²SCAN, with Bader's analysis of the density", "program": "our DFT code", "known_error": "In our tests on over 100 crystals, our DFT code's and VASP's mean charges of an element differed by 0.01 e in the median, and by about 0.3 e at most, in perchlorates, where our DFT code's match a calculation with all the electrons."}, "notes": ["A Bader charge is not an oxidation state: in a salt it's usually smaller, and in an alloy it also counts how the atoms share the space.", "Our own script averages the atoms' charges, and gives any maximum of the density on a bond between two like atoms of a non-metal or metalloid to those atoms.", "Electrons between the atoms, as in an electride, count as an atom's unless the density has a maximum there."], "caution": "The crystal's structure or ground state is in some doubt; see the notes after the results.", "structure": {"cell": {"a": 3.945, "b": 4.298, "c": 10.751}, "sites": [["Y", "2a", 0, 0, 0], ["Y", "2b", 0.5, 0, 0.2826], ["Ga", "2a", 0, 0, 0.7148], ["Si", "2b", 0.5, 0, 0.5674]], "relaxed_in": "r²SCAN", "starting_structure": "a calculated one from the Open Quantum Materials Database"}, "values": {"mean_charges_e": {"Y": 1.54, "Ga": -1.37, "Si": -1.7}, "mean_basin_volumes_Å3": {"Y": 17.5, "Ga": 27.1, "Si": 29.1}}, "ground_state": {"method": "r²SCAN", "program": "our DFT code", "energy_above_hull_meV_per_atom": 0, "magnetic_order": "antiferromagnetic"}, "notes_on_the_results": {"notes": ["The remaining notes are on the crystal's structure and ground state.", "Only some starts reach its moments, and DFT often gives such a metal moments that the real one lacks, so this one's may not be real."]}, "run_times": {"this_property": ["Our DFT code, r²SCAN single point with Bader charges (8 atoms, 1,152 k-points, spin-polarised): 52 s on 16 vCPUs (AMD EPYC)."]}}